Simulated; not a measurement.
{"material": "Hf0.5Zr0.5O2 with uncompensated vacancies on 3.12% of the O sites, stress-free", "series": ["Hf0.5Zr0.5O2 with n uncompensated anion vacancies, in a cell of 32 formula units, stress-free: the number n changes", "Fluorite oxides with 2 uncompensated anion vacancies, in a cell of 32 formula units, stress-free: the host changes"], "method": "Plane-wave PAW DFT in our DFT code, with static nuclei, in a neutral periodic cell of 32 formula units, Hf16Zr16O62. Structures were searched with the learned potential PET-MAD, which also proposed the steps, and relaxed on r²SCAN+rVV10's forces at the k-point (¼, ¼, ¼). Values in r²SCAN, PBEsol and LDA are each relaxed again in that functional, on its own lattice, and HSE06's are single points on the r²SCAN+rVV10 structures. Energies, gaps and charges are taken on four k-points that include Γ, after a search for lower electronic states, which also tries spin in the main method, and in the others if the gap is narrow. A gap is between the last filled and the first empty level there, a defect's included. The smooth cutoff is centred at 570 eV, or 510 eV in HSE06. The cell's edges are free and its angles held, but for the monoclinic phase's own. The polar phase's long axis is a, its polar and spacer layers alternate along b, and its polar axis is c. Space groups are those of the pure oxides. Each phase was tested for a plateau by relaxing its atoms further, towards 0.001 eV/Å, and then its cell if they moved, and any fall of over 0.5 meV per formula unit was kept. The cations are in one fixed quasi-random arrangement. Coordinations are Hoppe's effective ones, with their weighted bond lengths. Uncompensated vacancies were put in one at a time, and r²SCAN+rVV10 tried each on every distinct site of each stress-free phase. The search for the tetragonal phase leans against forms in which Hf and Zr lose their eighth bond, and of two searches for a sevenfold phase, one that keeps it whole is preferred to one that half collapses. Two cells' levels are lined up by the mean electrostatic potential at their O atoms. There is no vibrational, surface or interface energy.", "known_errors": ["The checks against measurements give mean differences, for r²SCAN+rVV10 unless another method is named. Our marks were set beforehand. A value's is in brackets, and changes between compositions or stresses have to be within 50% of their size, with 80% going the right way.", "The polar phase's lattice constants, against measured ones of HfO2 with Ce, Y or Zr and of ZrO2: 0.6% off on 16 values (mark 1%). This met our marks.", "The HSE06 gap, against a film of Hf0.5Zr0.5O2: 6% too high on 1 value (mark 10%). This met our marks.", "The tetragonal phase's energy over the monoclinic's at 0 K, against the heats of that change in hot HfO2 and ZrO2: 28% too high on 2 values (mark 30%); the change is 98% off. This missed our marks.", "Whether the dopants with which one lab found a high remanent polarisation (Y, La, Sr, Ba, Nd, Sm and Er) favour polar over monoclinic HfO2, at 6.25%, more than those with a low one (Al, Ga, In, Mg, Co and Ni): 42 of 42 pairs go the right way. This met our marks. The order within either group wasn't tested.", "Which way HfO2's phases move with more Y, Sr, Ba, Mg or Ce, against experiment: 5 of 6 go the right way. This met our marks. The wrong one is Mg's.", "Other dopants weren't checked, nor the effects of vacancies or strain.", "VASP's r²SCAN+rVV10 differs by 6% on 23 energies (of 36 meV per formula unit on average).", "In undoped crystals, on 33 energies (of 47 meV per formula unit on average), the differences from the RPA are 6% for r²SCAN+rVV10, 33% for r²SCAN, 13% for PBEsol, 35% for LDA and 50% for HSE06.", "A doped cell's stress-free phases are searched twice, the second time harder. So a lower form may remain.", "Another quasi-random arrangement of the dopants changed 84 energies between phases by 24% on average, and 28 meV per formula unit at most."], "energy_over_the_polar_phase_meV_per_formula_unit": {"monoclinic (P2₁/c)": {"r²SCAN+rVV10": -28.8, "r²SCAN": -44.8, "PBEsol": -42.8, "LDA": -31.5, "HSE06": -53.4, "methods_agree_on_the_sign": "yes"}, "antipolar orthorhombic (Pbca)": {"r²SCAN+rVV10": -18.8, "r²SCAN": -15.4, "PBEsol": -16.4, "LDA": -18.2, "HSE06": -12.9, "methods_agree_on_the_sign": "yes"}, "tetragonal (P4₂/nmc)": {"r²SCAN+rVV10": 43.5, "r²SCAN": 46.0, "PBEsol": 42.9, "LDA": 30.7, "HSE06": 44.2, "methods_agree_on_the_sign": "yes"}}, "lowest_of_these": {"r²SCAN+rVV10": "monoclinic", "r²SCAN": "monoclinic", "PBEsol": "monoclinic", "LDA": "monoclinic", "HSE06": "monoclinic"}, "changes": {"from": "Hf0.5Zr0.5O2, stress-free", "the monoclinic (P2₁/c) phase's energy over the polar phase's, in meV per formula unit": {"r²SCAN+rVV10": 10.1, "r²SCAN": 10.9, "PBEsol": 13.6, "LDA": 12.7, "HSE06": 12.2, "methods_agree_on_the_sign": "yes"}, "the antipolar orthorhombic (Pbca) phase's energy over the polar phase's, in meV per formula unit": {"r²SCAN+rVV10": -2.0, "r²SCAN": -2.4, "PBEsol": -2.4, "LDA": -2.3, "HSE06": -2.4, "methods_agree_on_the_sign": "too close to tell"}, "the tetragonal (P4₂/nmc) phase's energy over the polar phase's, in meV per formula unit": {"r²SCAN+rVV10": -10.4, "r²SCAN": -10.4, "PBEsol": -7.6, "LDA": -8.5, "HSE06": -10.0, "methods_agree_on_the_sign": "yes"}, "the polar phase's gap, in eV": {"r²SCAN+rVV10": -2.85, "r²SCAN": -2.86, "PBEsol": -2.62, "LDA": -2.67, "HSE06": -3.36, "methods_agree_on_the_sign": "yes"}, "the polar phase's last filled and first empty levels, in eV": {"HSE06": [3.07, -0.28]}}, "phases": {"polar orthorhombic (Pca2₁)": {"search": "The last vacancy had 63 distinct sites, and r²SCAN+rVV10 refined 6.", "r²SCAN+rVV10": {"a_b_c_A": [5.247, 5.041, 5.044], "volume_per_cation_site_A3": 33.35, "by_element": {"Hf": {"coordination": 6.7, "bond_A": 2.132, "bader_charge_e": 2.71}, "Zr": {"coordination": 6.4, "bond_A": 2.14, "bader_charge_e": 2.55}, "O": {"coordination": 3.4, "bond_A": 2.135, "bader_charge_e": -1.36}}, "mean_anion_shifts_from_fluorite_A": {"tetragonal_along_a": 0.364, "polar_along_c": 0.306, "antipolar_along_c": 0.302}, "rms_shift_from_the_pure_phase_A": 0.04}, "r²SCAN": {"a_b_c_A": [5.261, 5.052, 5.06]}, "PBEsol": {"a_b_c_A": [5.238, 5.036, 5.037]}, "LDA": {"a_b_c_A": [5.195, 4.998, 4.992]}, "gap_eV": {"r²SCAN+rVV10": 1.73, "r²SCAN": 1.72, "PBEsol": 1.41, "LDA": 1.38, "HSE06": 2.36}, "lowest_sites_found": [{"what": "anion vacancy", "bonded_sites": ["Zr", "Zr", "Zr", "Zr"], "nearest_vacancy_A": 3.5}, {"what": "anion vacancy", "bonded_sites": ["Hf", "Zr", "Zr", "Zr"], "nearest_vacancy_A": 3.5}]}, "monoclinic (P2₁/c)": {"search": "The last vacancy had 63 distinct sites, and r²SCAN+rVV10 refined 6.", "r²SCAN+rVV10": {"a_b_c_A": [5.251, 5.1, 5.212], "angles_deg": [90.0, 90.0, 99.0], "volume_per_cation_site_A3": 34.47, "by_element": {"Hf": {"coordination": 6.8, "bond_A": 2.128, "bader_charge_e": 2.72}, "Zr": {"coordination": 6.3, "bond_A": 2.138, "bader_charge_e": 2.53}, "O": {"coordination": 3.4, "bond_A": 2.133, "bader_charge_e": -1.35}}}, "r²SCAN": {"a_b_c_A": [5.293, 5.127, 5.207], "angles_deg": [90.0, 90.0, 99.3]}, "PBEsol": {"a_b_c_A": [5.258, 5.102, 5.2], "angles_deg": [90.0, 90.0, 99.4]}, "LDA": {"a_b_c_A": [5.202, 5.057, 5.167], "angles_deg": [90.0, 90.0, 99.3]}, "gap_eV": {"r²SCAN+rVV10": 1.19, "r²SCAN": 1.18, "PBEsol": 0.83, "LDA": 0.77, "HSE06": 1.75}, "last_filled_and_first_empty_levels'_shifts_from_the_polar_phase_eV": {"HSE06": [0.54, -0.08]}, "lowest_sites_found": [{"what": "anion vacancy", "bonded_sites": ["Zr", "Zr", "Zr", "Zr"], "nearest_vacancy_A": 2.5}, {"what": "anion vacancy", "bonded_sites": ["Zr", "Zr", "Zr"], "nearest_vacancy_A": 2.5}]}, "antipolar orthorhombic (Pbca)": {"search": "The last vacancy had 63 distinct sites, and r²SCAN+rVV10 refined 6.", "r²SCAN+rVV10": {"a_b_c_A": [5.239, 5.013, 5.046], "volume_per_cation_site_A3": 33.13, "by_element": {"Hf": {"coordination": 6.8, "bond_A": 2.134, "bader_charge_e": 2.72}, "Zr": {"coordination": 6.4, "bond_A": 2.143, "bader_charge_e": 2.55}, "O": {"coordination": 3.4, "bond_A": 2.136, "bader_charge_e": -1.36}}}, "r²SCAN": {"a_b_c_A": [5.248, 5.028, 5.062]}, "PBEsol": {"a_b_c_A": [5.232, 5.008, 5.039]}, "LDA": {"a_b_c_A": [5.194, 4.969, 4.994]}, "gap_eV": {"r²SCAN+rVV10": 1.79, "r²SCAN": 1.77, "PBEsol": 1.42, "LDA": 1.38, "HSE06": 2.43}, "last_filled_and_first_empty_levels'_shifts_from_the_polar_phase_eV": {"HSE06": [-0.03, 0.04]}, "lowest_sites_found": [{"what": "anion vacancy", "bonded_sites": ["Zr", "Zr", "Zr", "Zr"], "nearest_vacancy_A": 3.7}, {"what": "anion vacancy", "bonded_sites": ["Hf", "Zr", "Zr", "Zr"], "nearest_vacancy_A": 3.7}]}, "tetragonal (P4₂/nmc)": {"search": "The last vacancy had 63 distinct sites, and r²SCAN+rVV10 refined 6.", "r²SCAN+rVV10": {"a_b_c_A": [5.178, 5.059, 5.059], "volume_per_cation_site_A3": 33.13, "by_element": {"Hf": {"coordination": 6.5, "bond_A": 2.136, "bader_charge_e": 2.73}, "Zr": {"coordination": 6.4, "bond_A": 2.158, "bader_charge_e": 2.56}, "O": {"coordination": 3.3, "bond_A": 2.146, "bader_charge_e": -1.36}}, "rms_shift_from_the_pure_phase_A": 0.05, "share_of_Hf_and_Zr_with_eight_bonds_of_those_that_vacancies_allow": 1}, "r²SCAN": {"a_b_c_A": [5.202, 5.071, 5.07]}, "PBEsol": {"a_b_c_A": [5.161, 5.052, 5.052]}, "LDA": {"a_b_c_A": [5.098, 5.013, 5.012]}, "gap_eV": {"r²SCAN+rVV10": 1.32, "r²SCAN": 1.34, "PBEsol": 1.0, "LDA": 0.92, "HSE06": 1.93}, "last_filled_and_first_empty_levels'_shifts_from_the_polar_phase_eV": {"HSE06": [0.52, 0.08]}, "lowest_sites_found": [{"what": "anion vacancy", "bonded_sites": ["Hf", "Zr", "Zr", "Zr"], "nearest_vacancy_A": 4.4}, {"what": "anion vacancy", "bonded_sites": ["Zr", "Zr", "Zr", "Zr"], "nearest_vacancy_A": 4.4}]}, "non-polar orthorhombic (Pbcn)": {"not_found": "The Pbcn phase wasn't found with fewer vacancies, so there was no cell to put these in."}}, "r²SCAN+rVV10_structure_of_the_polar_phase": {"cell_A": [[10.495, 0.0, 0.0], [0.0, 10.082, 0.0], [0.0, 0.0, 10.088]], "fractional_positions": {"Hf": "0.0155 0.0078 0.9999; 0.0162 0.0102 0.4996; 0.9827 0.2403 0.7496; 0.0156 0.5095 0.5013; 0.9836 0.7417 0.2495; 0.2661 0.2427 0.5001; 0.2671 0.7415 0.5002; 0.4838 0.2418 0.2509; 0.4831 0.2403 0.7505; 0.5158 0.5089 0.0018; 0.5165 0.5087 0.4999; 0.4845 0.7401 0.2507; 0.7342 0.0083 0.7498; 0.7663 0.2394 0.0007; 0.7656 0.2409 0.4996; 0.7674 0.7410 0.9992", "Zr": "0.9844 0.2425 0.2500; 0.0135 0.5093 0.9950; 0.9874 0.7397 0.7475; 0.2344 0.0087 0.2510; 0.2328 0.0098 0.7476; 0.2652 0.2422 0.9996; 0.2331 0.5096 0.2488; 0.2335 0.5077 0.7508; 0.2662 0.7432 0.0003; 0.5163 0.0091 0.0007; 0.5160 0.0094 0.4992; 0.4847 0.7416 0.7502; 0.7347 0.0080 0.2506; 0.7338 0.5085 0.2508; 0.7315 0.5049 0.7518; 0.7686 0.7425 0.5026", "O": "0.1326 0.1433 0.1246; 0.1178 0.1463 0.3761; 0.1306 0.1490 0.6244; 0.1157 0.1456 0.8749; 0.0656 0.4121 0.1850; 0.1838 0.4142 0.4374; 0.0587 0.4152 0.6854; 0.1838 0.4150 0.9344; 0.1302 0.6459 0.1192; 0.1172 0.6475 0.3759; 0.1322 0.6472 0.6308; 0.0652 0.9101 0.1821; 0.1849 0.9124 0.4354; 0.0639 0.9149 0.6807; 0.1822 0.9097 0.9292; 0.3834 0.1067 0.1257; 0.3673 0.1074 0.3752; 0.3825 0.1061 0.6247; 0.3669 0.1059 0.8752; 0.3153 0.3390 0.1836; 0.4330 0.3405 0.4321; 0.3125 0.3349 0.6839; 0.4339 0.3410 0.9310; 0.3835 0.6050 0.1256; 0.3674 0.6058 0.3755; 0.3842 0.6059 0.6241; 0.3629 0.6074 0.8755; 0.3155 0.8379 0.1853; 0.4342 0.8384 0.4325; 0.3155 0.8393 0.6810; 0.4354 0.8401 0.9320; 0.6327 0.1462 0.1262; 0.6170 0.1476 0.3756; 0.6329 0.1458 0.6263; 0.6181 0.1454 0.8751; 0.5642 0.4121 0.1828; 0.6827 0.4103 0.4331; 0.5618 0.4099 0.6822; 0.6841 0.4106 0.9369; 0.6323 0.6463 0.1255; 0.6165 0.6454 0.3760; 0.6378 0.6408 0.6256; 0.6159 0.6440 0.8772; 0.5646 0.9115 0.1850; 0.6859 0.9148 0.4355; 0.5664 0.9112 0.6830; 0.6859 0.9105 0.9328; 0.8829 0.1043 0.1242; 0.8674 0.1067 0.3759; 0.8814 0.1042 0.6250; 0.8672 0.1026 0.8746; 0.8144 0.3380 0.1820; 0.9332 0.3404 0.4341; 0.8152 0.3391 0.6800; 0.9328 0.3356 0.9310; 0.8813 0.6054 0.1262; 0.8691 0.6029 0.3835; 0.8696 0.6051 0.8683; 0.8142 0.8367 0.1834; 0.9348 0.8423 0.4285; 0.8154 0.8362 0.6861; 0.9361 0.8356 0.9388"}}, "run_times": ["one phase's search with PET-MAD, and its r²SCAN+rVV10 relaxations in our DFT code, 5 runs (96 atoms): 59 to 85 s each on 4 vCPUs (AMD EPYC).", "r²SCAN+rVV10 single points in our DFT code with a vacancy on each distinct site, and relaxations with steps from PET-MAD, 5 runs (94 to 95 atoms): 2,392 to 3,809 s each on 4 vCPUs (AMD EPYC).", "r²SCAN+rVV10 single points in our DFT code with a vacancy on each distinct site, and relaxations with steps from PET-MAD, 4 runs (94 to 95 atoms): 1,401 to 2,154 s each on 8 vCPUs (AMD EPYC).", "tighter r²SCAN+rVV10 relaxations of the phases in our DFT code, 4 runs (94 atoms): 84 to 184 s each on 8 vCPUs (AMD EPYC, Intel Xeon).", "r²SCAN+rVV10 single points in our DFT code, with a search for lower electronic states and Bader charges (94 atoms): 1,195 s on 16 vCPUs (AMD EPYC).", "the phases, bands and saddle relaxed again in r²SCAN, in our DFT code, with steps from PET-MAD (94 atoms): 8,201 s on 8 vCPUs (AMD EPYC).", "tighter r²SCAN relaxations of the phases in our DFT code (94 atoms): 526 s on 8 vCPUs (Intel Xeon).", "r²SCAN single points in our DFT code, with a search for lower electronic states (94 atoms): 439 s on 16 vCPUs (AMD EPYC).", "the phases, bands and saddle relaxed again in PBEsol, in our DFT code, with steps from PET-MAD (94 atoms): 3,957 s on 8 vCPUs (AMD EPYC).", "tighter PBEsol relaxations of the phases in our DFT code (94 atoms): 290 s on 8 vCPUs (Intel Xeon).", "PBEsol single points in our DFT code, with a search for lower electronic states (94 atoms): 109 s on 16 vCPUs (AMD EPYC).", "the phases, bands and saddle relaxed again in LDA, in our DFT code, with steps from PET-MAD (94 atoms): 2,664 s on 8 vCPUs (AMD EPYC).", "tighter LDA relaxations of the phases in our DFT code (94 atoms): 109 s on 8 vCPUs (AMD EPYC).", "LDA single points in our DFT code, with a search for lower electronic states (94 atoms): 130 s on 16 vCPUs (Intel Xeon).", "HSE06 single points in our DFT code, with a search for lower electronic states (94 atoms): 162 s on one H200."]}